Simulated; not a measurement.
{"formula": "BaZr(BO3)2", "space_group": "R-3c", "property": "lattice thermal conductivity", "of": {"temperature_K": 300}, "method": {"name": "the phonons' Boltzmann equation with three-phonon, four-phonon and isotope scattering, and wave-like tunnelling between branches, on forces from r²SCAN", "program": "The DFT code, phono3py 4.13 and FourPhonon 1.3, with our own scripts for the force constants", "known_error": "In our test of r²SCAN near 300 K on 44 crystals that are bonded in three dimensions, it lay typically 13% above single crystals' measured values and 50% above polycrystals', and one in ten was off by a factor of 2."}, "notes": ["The conductivity is a mean over directions, for the perfect lattice as it is at 0 K, whether or not that survives to this temperature.", "The force constants were fitted to the forces in 70 randomly displaced supercells, with Born charges found by perturbation theory with r²SCAN.", "The strongest bonds set the cubic forces' share, which says little of a loosely held atom.", "The carriers' medians are weighted by the heat that each mode carries, and that of the free path needn't be the product of the other two. These medians follow whichever modes still carry the heat, so more scattering can raise them.", "Branches are counted from the lowest at each wavevector.", "The phonons' mesh has 441 wavevectors, and a listed mode's share of the heat is that of all its equivalent wavevectors together. The modes nearest Γ also stand for the longer waves that the mesh misses, so their shares, and those of the lowest frequencies, depend on the mesh. The four-phonon rates are sampled at random, so the lifetime and share of a mode that is scattered mostly that way can be far off.", "Tunnelling between branches is in the conductivity, and is left out of the shares of the heat and of the medians.", "The grains' walls are taken to scatter every phonon. The values by axis within one grain have the bulk crystal's tunnelling.", "Wavevectors q are in the reciprocal axes of the conventional cell.", "The remaining notes are on the crystal's structure and ground state.", "The gap in r²SCAN is typically 20 to 30% too narrow, by our tests."], "values": {"conductivity_W_per_m_K": 1.9, "conductivity_by_axis_W_per_m_K": {"a": 2.1, "b": 2.1, "c": 1.6}, "isotopically_pure_conductivity_W_per_m_K": 2.0, "conductivity_in_100_nm_grains_W_per_m_K": 1.7, "conductivity_by_axis_within_one_100_nm_grain_W_per_m_K": {"a": 2.0, "b": 2.0, "c": 1.2}, "frequency_below_which_heat_is_carried_in_100_nm_grains_cm-1": {"50%": 74, "90%": 245}, "percent_of_heat_by_the_lowest_three_branches_in_100_nm_grains": 41, "lattice_thermal_diffusivity_mm2_per_s": 0.93, "isochoric_heat_capacity_MJ_per_m3_K": 2.07, "heat_carriers": {"median_free_path_nm": 4.8, "median_speed_km_per_s": 2.2, "median_lifetime_ps": 2.3, "percent_of_heat_capacity_that_carries_half_the_heat": 2.5}, "frequency_below_which_heat_is_carried_cm-1": {"50%": 67, "90%": 225}, "percent_of_heat_by_frequency_cm-1": {"0 to 50": 40, "50 to 100": 26, "100 to 150": 10, "150 to 200": 12, "200 to 250": 4, "250 to 300": 1, "300 to 350": 3, "over 350": 4}, "percent_of_heat_by_branch": {"1": 24, "2": 11, "3": 12, "4": 4, "5": 4, "6": 4, "7 to 60": 41}, "modes_that_carry_the_most_heat": [{"branch": 3, "at": "q = (0, 0, 1/3)", "equivalent_wavevectors": 2, "frequency_cm-1": 15, "speed_km_per_s": 4.5, "lifetime_ps": 98, "percent_of_heat": 4.7}, {"branch": 2, "at": "q = (0, 1/7, 1/3)", "equivalent_wavevectors": 6, "frequency_cm-1": 39, "speed_km_per_s": 2.7, "lifetime_ps": 15, "percent_of_heat": 3.1}, {"branch": 1, "at": "q = (0, 1/7, 2/3)", "equivalent_wavevectors": 6, "frequency_cm-1": 30, "speed_km_per_s": 2.6, "lifetime_ps": 18, "percent_of_heat": 2.7}, {"branch": 1, "at": "q = (0, 1/7, 1/3)", "equivalent_wavevectors": 6, "frequency_cm-1": 23, "speed_km_per_s": 2.5, "lifetime_ps": 15, "percent_of_heat": 2.7}, {"branch": 1, "at": "q = (1/7, 0, 1/3)", "equivalent_wavevectors": 6, "frequency_cm-1": 24, "speed_km_per_s": 2.6, "lifetime_ps": 11, "percent_of_heat": 2.2}, {"branch": 1, "at": "q = (1/7, 0, 2/3)", "equivalent_wavevectors": 6, "frequency_cm-1": 32, "speed_km_per_s": 2.8, "lifetime_ps": 12, "percent_of_heat": 2.2}, {"branch": 2, "at": "q = (0, 1/7, 2/3)", "equivalent_wavevectors": 6, "frequency_cm-1": 39, "speed_km_per_s": 2.5, "lifetime_ps": 14, "percent_of_heat": 2.0}, {"branch": 3, "at": "q = (0, 0, 2/3)", "equivalent_wavevectors": 2, "frequency_cm-1": 30, "speed_km_per_s": 4.4, "lifetime_ps": 30, "percent_of_heat": 1.8}], "heat_capacity_weighted_anharmonic_linewidth_percent_of_frequency": 3.9, "cubic_forces_at_classical_thermal_displacements_percent_of_harmonic": 14, "four_phonon_percent_of_heat_carrying_phonons_scattering": 27, "tunnelling_percent_of_conductivity": 22}, "structure": {"cell": {"a": 5.173, "c": 34.048}, "sites": [["Ba", "6a", 0, 0, 0.25], ["Zr", "6b", 0, 0, 0], ["B", "12c", 0, 0, 0.1309], ["O", "36f", 0.0347, 0.459, 0.2968]], "relaxed_in": "r²SCAN", "starting_structure": "a measured one from the Crystallography Open Database"}, "ground_state": {"method": "r²SCAN", "program": "dft", "energy_above_hull_meV_per_atom": 0, "magnetic_order": "none"}, "notes_on_the_results": {"notes": ["The conductivity would be 38% higher without four-phonon scattering, and 2% lower in the relaxation-time approximation.", "Tunnelling isn't calculated again for the mean values without four-phonon scattering, with one isotope of each element and in grains, but is held at 0.42 W/(m K).", "By the fitted force constants, the lowest optical mode at Γ is 58 cm⁻¹, moving the atoms mostly perpendicular to c, with 46% of its kinetic energy on O and 44% on Zr; and the lowest mode of the waves that double the cell, at q = (0, 0, 3/2), is 31 cm⁻¹, moving the atoms mostly perpendicular to c, with 37% of its kinetic energy on Ba, 31% on O and 26% on Zr. Under 40 cm⁻¹ the fit can be off by tens of cm⁻¹, and can hide a weak instability.", "A separate calculation of its harmonic spectrum, by frozen waves, found no imaginary mode at its own wavevectors."]}, "run_times": {"this_property": ["Drawing of randomly displaced supercells: 2 s on 4 vCPUs (AMD EPYC).", "r²SCAN single point, 60 runs: from 6 s (100 atoms, 2 k-points) to 22 s (100 atoms, 2×2×2 k-mesh) on 16 vCPUs (AMD EPYC), summing to 11 min.", "r²SCAN single point, 14 runs (60 atoms): from 9 s (3 k-points) to 17 s (4 k-points) on 4 vCPUs (AMD EPYC), summing to 3.4 min.", "r²SCAN DFPT permittivity and Born charges with their ground state (20 atoms, 49 k-points, further k-points of its own for the field's response): 13 s on 16 vCPUs (AMD EPYC).", "phono3py and FourPhonon, phonon Boltzmann transport with three-phonon scattering and randomly sampled four-phonon processes, after a fit of force constants to given forces (20 atoms, 441 three-phonon q-points): 5.3 min on 16 vCPUs (Intel Xeon).", "Together these used 4.6 vCPU-hours."]}}